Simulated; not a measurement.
{"formula": "CuZn2AlSe4", "space_group": "I-42m", "property": "point defect", "of": {"defect": "Cu on Zn's site"}, "method": {"name": "r²SCAN supercell at one k-point, searched from several starting structures in PBEsol, corrected for its size, and set against HSE06's band edges", "program": "VASP 6.6.1, with our DFT code for the band edges and the permittivity, and pydefect 0.10.1 for the correction", "known_error": "This sort of defect wasn't checked systematically, but donors' levels deeper than 0.1 eV were 0.4 eV from measured ones on average, and anion vacancies' 0.6 eV; formation energies were 0.5 eV off for Schottky and Frenkel pairs, nearly all in halides, and a like calculation of neutral oxygen vacancies was 0.8 eV off."}, "notes": ["Where Cu has a partly filled d or f shell, its levels are less sure, since r²SCAN misplaces such a shell.", "The remaining notes are on the crystal's structure and ground state.", "r²SCAN puts Cu's and Ag's filled d levels too high, so such a compound's gap is typically 0.6 to 1.1 eV too narrow, and can close."], "caution": "Some of these results are doubtful; see the notes after them.", "values": {"host_band_gap_eV": 2.24, "stable_charges": [0, -1], "transition_levels": [{"charges": "0/-1", "above_valence_band_eV": 0.86, "below_conduction_band_eV": 1.38}], "formation_energy_with_fermi_level_at_valence_band_top_eV": {"+1": 1.01, "0": 0.17, "-1": 1.03}, "formation_energy_with_fermi_level_in_mid_gap_eV": -0.09, "growth_for_these_energies": {"favours_the_defect": "most", "chemical_potentials_from_elements_at_0_K_eV": {"Cu": -0.43, "Zn": -1.7}, "in_equilibrium_with": ["solid ZnSe from the Materials Project", "solid Cu₂AlSe₃ from OQMD"]}, "opposite_growth": {"chemical_potentials_from_elements_at_0_K_eV": {"Cu": 0.0, "Zn": -0.91}, "in_equilibrium_with": ["elemental Cu", "solid ZnSe from the Materials Project", "solid ZnAl₂Se₄ from the Materials Project"], "adds_to_formation_energy_eV": 0.36}, "unpaired_electrons": {"0": 1, "-1": 0}}, "structure": {"cell": {"a": 5.633, "c": 11.182}, "sites": [["Cu", "2a", 0, 0, 0], ["Zn", "4d", 0, 0.5, 0.25], ["Al", "2b", 0, 0, 0.5], ["Se", "8i", 0.2485, 0.2485, 0.3781]], "relaxed_in": "r²SCAN", "starting_structure": "a calculated one, made by putting other elements into a structure from the Materials Project or the Crystallography Open Database and relaxing it with the learned potential PET-OMat"}, "ground_state": {"method": "r²SCAN", "program": "our DFT code", "energy_above_hull_meV_per_atom": 0, "magnetic_order": "none"}, "notes_on_the_results": {"notes": ["Charges from +1 to −3 were calculated, in a supercell of 48 atoms whose images lie 10.5 Å apart. There, at one mean-value k-point, away from Γ, VASP relaxed 14 defect structures with PBEsol, and then, with r²SCAN, the best at each charge that the defect held. A relaxation stops, often at its first step in the second functional, once it is predicted to gain under 4 meV more in the first or 8 meV in the second, and that gain is counted. One that runs out of steps may have up to 50 meV left. The size correction (after Kumagai and Oba) uses a static permittivity of 9.3.", "Aligned by the mean electrostatic potential, HSE06's valence-band top lies 0.62 eV below r²SCAN's, and its conduction-band bottom 0.15 eV above r²SCAN's, whose gap is 1.47 eV with the supercell's settings. Unless it is said below, a deep level stays put while those edges move, so its depth changes by that edge's shift.", "At a charge of −1, it has 4 Se at 2.42 Å, where Zn had 4 Se at 2.45 Å. At a charge of 0, with one unpaired electron and 38% of the atoms' spin on three Cu, it has 4 Se at 2.42 Å, where Zn had 4 Se at 2.45 Å.", "The following capture's numbers are only for information, and aren't settled, since its level may in truth be shallow. At a charge of 0 the defect can capture an electron from the conduction-band bottom, which frees 1.38 eV. The atoms then move, by 0.8 amu^½ Å in mass-weighted distance, and give 0.10 eV to phonons, so the emission peaks at 1.28 eV. Of that relaxation, 0.07 eV is the correction for the cell's size, mostly for the ions' polarisation beyond it. The motion and its forces are only those within the cell. They relax too little within the cell for the phonons' energy to be told from noise, but by a classical estimate the band is 0.17 eV wide at half its height at 300 K. As it came, that energy is 32 meV, for a Huang–Rhys factor of 3.0, which is only for information. The two states' parabolas cross 4.2 eV up, which is the classical barrier to capture without light. Any error in HSE06's gap passes into these energies.", "With the Fermi level less than 1.21 eV below the conduction-band bottom its energy is below zero, so it would form until it had pushed the Fermi level back.", "At a charge of +1, where it isn't stable, the last carriers may be the band's own, which only so small a cell holds near the defect. The depth of the level (0/−1) is nearly all the valence-band top's move to HSE06's and the size correction, so it may in truth be shallow. Only the nearest neighbours are listed, so longer bonds may be left out."]}, "run_times": {"this_property": ["Our DFT code, r²SCAN single point (8 atoms, 75 k-points): 11 s on 4 vCPUs (AMD EPYC).", "Our DFT code, HSE06 single point (8 atoms, 75 k-points): 30 s on 16 vCPUs (AMD EPYC).", "Our DFT code, r²SCAN single point with band energies (8 atoms, 5×5×5 k-mesh, bands at 4 k-points): 12 s on 4 vCPUs (AMD EPYC).", "Our DFT code, r²SCAN DFPT Γ-point phonons, permittivity and Born charges with their ground state (8 atoms, 147 k-points, further k-points of its own for the field's response): 46 s on 16 vCPUs (AMD EPYC).", "pydefect, finite-size charge corrections, 19 runs: 2 to 3 s each on 4 vCPUs (AMD EPYC), summing to 41 s.", "Its runs, timed or not, include those on the perfect crystal, and any on an element, but not those behind its hull of competing phases."]}}